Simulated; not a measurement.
{"formula": "Zn2V4O9", "space_group": "P-1", "property": "band gap and magnetic moments under pressure", "method": {"name": "r²SCAN+U (U = 1 eV on V), from cells of slightly less and more volume with the shape and atoms relaxed, at 0 K", "program": "dft", "known_error": "In our tests of r²SCAN on nine mostly stiff crystals without moments, the gap's dE/d ln V was on average 1.0 eV from the measured one and its dE/dP 7 meV per GPa, though a soft crystal's error per GPa can be many times that, and those tests say nothing of a magnet's slopes."}, "notes": ["The remaining notes are on the crystal's structure and ground state.", "In our tests on oxides, the gap in r²SCAN with a U missed measured ones by 0.5 eV on average, and was about as often too wide as too narrow.", "r²SCAN+U can choose the wrong magnetic order, or give one to a crystal that really has none."], "caution": "Some of these results are doubtful; see the notes after them.", "structure": {"cell": {"a": 5.008, "b": 5.031, "c": 13.811, "alpha": 89, "beta": 89.41, "gamma": 60.24}, "sites": [["Zn", "2i", 0.0138, 0.0059, 0.3571], ["Zn", "2i", 0.0156, 0.9916, 0.143], ["V", "2i", 0.3276, 0.3235, 0.685], ["V", "2i", 0.3319, 0.32, 0.9821], ["V", "2i", 0.3489, 0.3334, 0.1879], ["V", "2i", 0.3452, 0.3211, 0.4819], ["O", "2i", 0.0068, 0.6679, 0.2477], ["O", "2i", 0.0305, 0.6179, 0.5801], ["O", "2i", 0.0349, 0.3455, 0.0813], ["O", "2i", 0.3124, 0.01, 0.2498], ["O", "2i", 0.345, 0.0109, 0.5841], ["O", "2i", 0.3481, 0.6199, 0.0789], ["O", "2i", 0.3477, 0.6627, 0.7526], ["O", "2i", 0.3682, 0.9845, 0.9153], ["O", "2i", 0.3829, 0.6559, 0.4194]], "relaxed_in": "r²SCAN+U (U = 1 eV on V)", "starting_structure": "a calculated one from the Alexandria database"}, "values": {"gap_slope_with_pressure_meV_per_GPa": 1.3, "gap_slope_with_log_volume_eV": -0.26, "least_direct_gap_slope_with_log_volume_eV": -1.04, "log_moment_slope_with_log_volume": 0.25, "hydrostatic_bulk_modulus_GPa": 202}, "ground_state": {"method": "r²SCAN+U", "program": "dft", "energy_above_hull_meV_per_atom": 59, "band_gap_eV": 0.16, "magnetic_order": "ferromagnetic"}, "notes_on_the_results": {"notes": ["With 1% less and more volume (steps of 0.01 in ln V), and the shape and atoms relaxed, in the same magnetic order, the pressure changes by +2.07 and −1.97 GPa, which is a bulk modulus of 202 GPa. Each 1% of volume changes a by 0.25%, b by 0.31% and c by 0.39%, and the angles too.", "The r²SCAN+U gap changes by +2 meV when squeezed and by −3 meV when stretched, so dE/d ln V is −0.26 eV and dE/dP is 1.3 meV per GPa.", "The least direct gap changes by +10 meV when squeezed and by −11 meV when stretched, so its dE/d ln V is −1.04 eV and its dE/dP is 5.1 meV per GPa.", "The integral of the spin density's size, which is 0.45 μB per atom, changes by −0.25% when squeezed and by +0.25% when stretched, so d ln m/d ln V is 0.25. The net moment doesn't change.", "A slope of under 1 eV in the volume is within the method's error, so even its sign is unsure."]}, "run_times": {"this_property": ["r²SCAN+U relaxation in a fixed cell, 9 runs (30 atoms, 160 k-points, spin-polarised): from 61 s (1 step) to 5.5 min (8 steps) on 16 vCPUs (AMD EPYC), summing to 32 min.", "r²SCAN+U single point with band energies, 2 runs (30 atoms, 160 k-points, spin-polarised): 1.7 min (bands at 236 k-points) and 1.8 min (bands at 235 k-points) on 16 vCPUs (AMD EPYC).", "Together these used 9.5 vCPU-hours."]}}